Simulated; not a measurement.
{"title": "A matched pair for the selective deposition of Mo: MoO₂Br₂, with BuSH as the inhibitor, on Mo(110) and on SiO₂", "precursor": "MoO₂Br₂ [dibromodioxomolybdenum]", "inhibitor": "BuSH [butanethiol]", "co-reactant": "H₂ [hydrogen]", "series": ["Selective deposition: each precursor, after BuSH [butanethiol], on two surfaces. The first is bare Mo(110), and the second is amorphous SiO₂ with 4.1 OH per nm²", "Selective deposition: MoO₂Br₂ [dibromodioxomolybdenum], after each inhibitor, on two surfaces. The first is bare Mo(110), and the second is amorphous SiO₂ with 4.1 OH per nm²"], "method": "Plane-wave PAW DFT, on periodic slabs. Learned potentials quenched any glass and proposed the poses and paths, and r²SCAN+rVV10 refined the lowest, so it gives the structures, bond lengths and charges. The other functionals' energies are single points on those structures, with hybrids only where the slab has a gap. A lower pose or path may exist, and only a few sorts of first reaction were searched. On a layer those were up to three sorts at what is left of the surface, and one attack on the inhibitor.", "known_errors": "Such calculations failed our test of whether they predict a measured selectivity. A kinetic rule, which we fixed beforehand, turned their energies into a call of growth on one surface, on the other, or with no selectivity. It was right for 22 of 50 published cases (44%), where always saying “no selectivity” is right for 25. Of the 25 selective cases it got 6 and had 3 backwards, and it called 9 of the other 25 selective. Where all the functionals agreed it was right for 19 of 38. On 24 further cases it got 11, as does that same guess. This tests the slabs, the energies and that rule together, and says nothing of any one energy's accuracy. The simpler comparisons of rates that are given here weren't tested themselves, and neither they nor the methods' agreement should be read as a forecast of whether or where a film grows. Each surface is one small, ideal patch, which is taken to stay as it is. A rate is that of the most reactive site that was found, however scarce, so a face with few such sites can seem as reactive as one with many. Steps, grain boundaries, dirt, later reactions, the precursor's decomposition in the gas and the growth of nuclei are left out, so a ratio of first steps' rates isn't a film's selectivity. This method's transition states missed our check against measurements: r²SCAN+rVV10 put 18 of 19, mostly of small molecules on silicon and metals, lower against the gas than experiments do, and was off by 0.38 eV on average (76% of their mean size, or 3.7 decades in a rate at 250 °C), and rev-vdW-DF2 by 0.30 eV (59%). A second check judged r²SCAN+rVV10's mean errors by pass marks that we fixed beforehand. Its measurements are mostly of small molecules, and its desorptions mostly of weakly bound ones, near 200 K. The 55 free-energy barriers to desorption from metals were 22% off, mostly too high, which passes, but is no better than guessing one value for all (rev-vdW-DF2 was 30% off, mostly too low, and misses). Without Au and Ag r²SCAN+rVV10's error is 32%, which would miss. The 31 on bare oxides and graphite were 18% off, which passes (rev-vdW-DF2 was 29% off, and misses). The 20 prefactors of desorption were 1.5 decades off, mostly too high, which only just passes, but is no better than guessing one value for all. The 16 free-energy barriers to a first reaction on metals were 26% off, mostly too low, which misses (rev-vdW-DF2 was 26% off, mostly too low, and misses). The 14 free-energy barriers to a layer's decomposition on metals were 51% off, mostly too high, which misses, and is no better than guessing one value for all (rev-vdW-DF2 was 50% off, and misses). The worst was four times too high, in a perfect layer that left its fragments no free site, and 3 more layers gave no value. The 10 chances that a precursor reacts at a collision were 4.2 decades off, too high in 8, which misses, and is no better than guessing one value for all (rev-vdW-DF2 was 4.0 decades off, too high in 8, and misses). About half of those references are our estimates from the dose that saturates a face, whereas the calculation is for its best site. The 12 chances that H₂ or CH₄ reacts at a collision with a metal were 1.6 decades off, too high in 12, which passes (rev-vdW-DF2 was 1.0 decades off, too high in 10, and passes). The 43 full layers' densities were 27% off, which misses. On metals the outcome was right for 42 of 43 molecules that react on heating, and 18 of 27 that leave whole, which misses. Another 5 of its slowest cases hadn't ended. No rate was checked for a precursor of Mo, Ru or Hf, on a native oxide, or for any precursor on a layer. The SiO₂ slab isn't in its lowest form. The values here count from the slab as it was prepared, unless they say otherwise.", "definitions": "Energies are electronic ones, in eV, with no zero-point term. A binding energy, a top and a reaction energy count from the surface and the molecule apart, and are negative where they lie lower. A reaction's top is its highest saddle, or what stands in for one, and its products may lie higher still. Its barrier is that top above the whole molecule's bound state, as it's given. No barrier was searched between that state and the gas or a path's start, so the desorption barrier is taken as the binding's size. A reaction's values are those of the site where its path was followed, and its product may lie lower at another. A table of the fastest reaction's rates takes each method's own fastest at each temperature. But on a layer each reaction's way in from the gas was followed too, and gives the top where it's the harder step. A layer's loss counts from the intact layer, with any co-reactant apart. It's that of one of the better-held molecules, so a weaker one may go sooner, and the last ones later. A method that has no value for it is given r²SCAN+rVV10's in the fates. Those and the uptakes are a freshly dosed layer's, before any co-reactant. A star marks what is bound to the surface, and ·H a molecule or ligand that has taken up a hydrogen.", "rates": {"about": "Rates are by transition-state theory, from each named method's energies on r²SCAN+rVV10's structures, with a value for each temperature. The spread is the range of the methods' logarithms. rev-vdW-DF2 and optB88-vdW are close kin, so their agreement shows little. Gases are ideal, with their translation, rigid rotation, symmetry number and spin. Calculated vibrations are r²SCAN+rVV10's harmonic ones, of the whole molecule and of the surface's light atoms that it engages. A small imaginary one counts as real, and any under 50 cm⁻¹ is raised to that. Vibrations from the clean face are r²SCAN+rVV10's harmonic ones for the same sort of state without the inhibitor, so they leave out any entropy that crowding takes. Estimated vibrations come from a rule of ours, which turns a gas's rigid motions into soft vibrations and is fitted to calculated ones, so their prefactors are only typical ones. On 919 calculated states, most of them outside that fit, it misses the free energy's thermal part by 12% on average (about 13-fold in a rate at 280 °C), and by far more with bulky ligands, so it's shifted to match a like calculated state where there is one. Every site is taken to cover 0.2 nm², to match the calculated one, to ignore its neighbours and to trap each molecule that strikes it while it's empty. Desorption follows from that by detailed balance. “At once” marks a constant over kT/h, about 10¹³ s⁻¹, where this theory fails and no spread is given. A reaction's rate is how fast an unreacted site is converted for good, if that were its only reaction. A product can fall back until its by-product leaves, or until a further step uses it up, which is assumed to take a second. Only the time that a site spends unreacted is counted, so a rate can exceed that step's. A reaction with no barrier, whose product lies below the bound molecule, is taken straight from the gas, with no wait as that molecule, so its rate is an upper limit. A layer's group that leaves as a molecule counts as lost only once it's in the gas. An H atom that splits off an arriving molecule on a metal is assumed not to return. The rate includes the wait for a molecule, so it can't exceed the collisions, and methods that all reach that limit may still differ on the barrier. Tunnelling, other conformers and a weakly bound molecule's free gliding are left out, so the spread isn't the whole error. These are single steps on an ideal face, and not rates of growth.", "celsius": [250, 400, 550], "pressures_Pa": {"precursor": 10, "inhibitor": 100, "co-reactant": 100}}, "surfaces": {"Mo(110)": {"is": "bare Mo(110)", "work_function_eV": {"r²SCAN+rVV10": 4.74}}, "SiO₂": {"is": "amorphous SiO₂ with 4.1 OH per nm²", "note": "This is one patch of 1.5 nm² of one glass, whose sites differ from each other and from other patches'. It has strained small rings, and hollows about 5 Å deep.", "slab's_band_edges_from_the_vacuum_eV": {"r²SCAN+rVV10": {"highest_filled": -8.15, "lowest_empty": -1.93}, "HSE06-D3(BJ)": {"highest_filled": -9.09, "lowest_empty": -1.75}}}}, "precursor_on_the_clean_surfaces": {"Mo(110)": {"cell": "1.12 nm², 64 atoms before the gas, 3×3 k-points and 540 eV", "doubts": ["Some of these results are doubtful; see the notes after them."], "whole_molecule": {"held_by": "4 bonds between its Mo and the face's Mo, 5 bonds between its O and the face's Mo and 5 bonds between its Br and the face's Mo", "shortest_distances_Å": {"its Mo to the face's Mo": 2.29, "its O to the face's Mo": 2.05, "its Br to the face's Mo": 2.72}, "its_most_stretched_bond": "Mo–O, by 23%", "bader_charge_of_the_bound_molecule_e": -2.35, "binding_energy_eV": {"r²SCAN+rVV10": -5.66, "rev-vdW-DF2": -5.09, "optB88-vdW": -5.04, "spread": "0.62 eV (11%)"}, "vibrations": "calculated", "desorption": {"log10_prefactor_per_second_at_400_C": 18.0, "log10_rate_constant_per_second": {"r²SCAN+rVV10": [-35.5, -23.5, -16.0], "rev-vdW-DF2": [-30.0, -19.3, -12.5], "optB88-vdW": [-29.5, -18.9, -12.2], "spread": [6.0, 4.6, 3.8]}}}, "fastest_reaction_by_r²SCAN+rVV10_at_400_C": {"equation": "MoO₂Br₂ → MoBr* + O* + O* + Br*, in which further bonds part too", "doubts": ["Some of these results are doubtful; see the notes after them."], "sort": "scission of its Mo–Br bond", "bader_charge_of_the_gas's_atoms_at_its_end_e": -2.98, "reaction_energy_eV": {"r²SCAN+rVV10": -6.62, "rev-vdW-DF2": -5.99, "optB88-vdW": -5.91, "spread": "0.71 eV (11%)"}, "vibrations": "calculated", "notes_on_the_results": {"doubts": ["No barrier was found on the path to its product, so its rate is an upper limit.", "Bonds other than its own changed too, and the energies include that.", "Its reaction energy is that of a lower form of the product, to which no way was calculated."]}}, "other_reactions": [{"equation": "MoO₂Br₂ → MoOBr₂* + O*", "doubts": ["Some of these results are doubtful; see the notes after them."], "r²SCAN+rVV10": {"reaction_energy_eV": -6.07}, "notes_on_the_results": {"doubts": ["At 400 °C its product mostly falls back.", "Its saddle is DFT's version of a proposed path's top, and wasn't joined to the reactants and the product, so a higher one may lie on the way."]}}], "notes_on_the_results": {"doubts": ["The bound molecule has a bond far longer than in the gas (Mo–O, by 23%), so it's only loosely called whole."]}}, "SiO₂": {"cell": "1.45 nm², 101 atoms before the gas, 1×1 k-points and 540 eV", "whole_molecule": {"held_by": "2 hydrogen bonds between its O and the face's H", "shortest_distances_Å": {"its O to the face's H": 1.87}, "bader_charge_of_the_bound_molecule_e": 0.04, "binding_energy_eV": {"r²SCAN+rVV10": -0.89, "rev-vdW-DF2": -0.82, "optB88-vdW": -1.07, "HSE06-D3(BJ)": -1.15, "ωB97M-V": -0.86, "spread": "0.33 eV (37%)"}, "vibrations": "calculated", "desorption": {"log10_prefactor_per_second_at_400_C": 17.6, "log10_rate_constant_per_second": {"r²SCAN+rVV10": [10.3, 11.9, 12.9], "rev-vdW-DF2": [10.9, 12.4, "at once"], "optB88-vdW": [8.6, 10.6, 11.8], "HSE06-D3(BJ)": [7.8, 10.0, 11.4], "ωB97M-V": [10.6, 12.1, 13.1], "spread": [3.1, 2.4, null]}}}, "fastest_reaction_by_r²SCAN+rVV10_at_400_C": {"equation": "O–H* + MoO₂Br₂ → O–MoO₂Br* + HBr", "sort": "exchange of its Br with the face's O–H", "lengths_at_its_top_Å": {"O–H, parting": 1.15, "H–Br, forming": 1.75, "Mo–O, forming": 2.05}, "reaction_energy_with_the_by_product_in_the_gas_eV": {"r²SCAN+rVV10": 0.16, "rev-vdW-DF2": 0.26, "optB88-vdW": 0.13, "HSE06-D3(BJ)": 0.12, "ωB97M-V": 0.05, "spread": "0.21 eV (131%)"}, "desorption_barrier_of_the_by_product_eV": {"r²SCAN+rVV10": 0.38, "rev-vdW-DF2": 0.34, "optB88-vdW": 0.39, "HSE06-D3(BJ)": 0.4, "ωB97M-V": 0.32, "spread": "0.08 eV (21%)"}, "vibrations": "calculated", "log10_prefactor_per_second_at_400_C": 12.6}, "other_reactions": [{"equation": "O–H* + MoO₂Br₂ → O–MoOBr₂(OH)*", "r²SCAN+rVV10": {"reaction_energy_eV": -0.39}, "notes_on_the_results": {"doubts": ["At 400 °C its product mostly falls back."]}}]}}, "inhibitor_on_the_clean_surfaces": {"Mo(110)": {"cell": "1.12 nm², 64 atoms before the gas, 3×3 k-points and 510 eV", "whole_molecule": {"held_by": "2 bonds between its S and the face's Mo", "shortest_distances_Å": {"its S to the face's Mo": 2.42}, "bader_charge_of_the_bound_molecule_e": -0.24, "binding_energy_eV": {"r²SCAN+rVV10": -2.05, "rev-vdW-DF2": -1.85, "optB88-vdW": -1.84, "spread": "0.21 eV (10%)"}, "vibrations": "calculated", "desorption": {"log10_prefactor_per_second_at_400_C": 17.8, "log10_rate_constant_per_second": {"r²SCAN+rVV10": [-0.9, 3.3, 5.9], "rev-vdW-DF2": [1.0, 4.8, 7.1], "optB88-vdW": [1.1, 4.9, 7.2], "spread": [2.0, 1.6, 1.3]}}}, "fastest_reaction_by_r²SCAN+rVV10_at_400_C": {"equation": "BuSH → C₄H₉S* + H*", "sort": "a reaction in which its S–H bond parts", "lengths_at_its_top_Å": {"S–H, parting": 1.41}, "bader_charge_of_the_gas's_atoms_at_its_end_e": -1.1, "vibrations": "calculated and estimated", "log10_prefactor_per_second_at_400_C": 12.4}, "other_reactions": [{"equation": "BuSH → SBu* + H*, by S–H scission"}, {"equation": "BuSH → C₄H₉S* + H*, by C–H scission"}]}, "SiO₂": {"cell": "1.45 nm², 101 atoms before the gas, 1×1 k-points and 540 eV", "whole_molecule": {"held_by": "2 hydrogen bonds between its S and the face's H", "shortest_distances_Å": {"its S to the face's H": 2.17}, "bader_charge_of_the_bound_molecule_e": 0.09, "binding_energy_eV": {"r²SCAN+rVV10": -0.94, "rev-vdW-DF2": -0.9, "optB88-vdW": -1.14, "HSE06-D3(BJ)": -1.03, "ωB97M-V": -0.94, "spread": "0.24 eV (26%)"}, "vibrations": "calculated", "desorption": {"log10_prefactor_per_second_at_400_C": 17.2, "log10_rate_constant_per_second": {"r²SCAN+rVV10": [9.5, 11.2, 12.3], "rev-vdW-DF2": [9.9, 11.6, 12.6], "optB88-vdW": [7.5, 9.7, 11.1], "HSE06-D3(BJ)": [8.6, 10.6, 11.8], "ωB97M-V": [9.5, 11.3, 12.3], "spread": [2.4, 1.9, 1.5]}}}, "fastest_reaction_by_r²SCAN+rVV10_at_400_C": {"equation": "OH* + BuSH → SBu* + H₂O", "sort": "condensation of its S–H with the face's O–H group", "lengths_at_its_top_Å": {"S–H, parting": 1.68, "Si–O, parting": 1.74, "H–O, forming": 1.16, "Si–S, forming": 2.47}, "desorption_barrier_of_the_by_product_eV": {"r²SCAN+rVV10": 0.2, "rev-vdW-DF2": 0.06, "optB88-vdW": 0.13, "HSE06-D3(BJ)": 0.06, "ωB97M-V": 0.17, "spread": "0.14 eV (70%)"}, "vibrations": "calculated", "log10_prefactor_per_second_at_400_C": 11.9}, "other_reactions": [{"equation": "BuSH → SBu* + H*, by S–H scission, opening one of the face's Si–O bonds", "notes_on_the_results": {"doubts": ["At 400 °C its product mostly falls back.", "A path with a saddle 0.12 eV lower was passed over, for its poorer product or its other stages."]}}]}}, "inhibitor_layers": {"Mo(110)": {"form": "a layer of C₄H₉S from BuSH, held by S–Mo bonds (BuSH → C₄H₉S* + ½ H₂)", "molecules_in_the_cell": 9, "molecules_per_nm2": 5.9, "height_Å": 7.8, "bonds_to_the_face": {"S–Mo": {"for_each_molecule": 3.0, "mean_Å": 2.52}}, "share_of_the_face_hidden_from_above": 1.0, "widest_opening_from_above_Å": 0.0, "widest_opening_with_one_missing_Å": 0.5, "energy_of_adding_the_first_eV": {"r²SCAN+rVV10": -3.02, "rev-vdW-DF2": -2.81, "optB88-vdW": -2.8, "spread": "0.22 eV (7%)"}, "loss_by_heat": {"equation": "C₄H₉S* → C₄H₉* + S*", "doubts": ["Some of these results are doubtful; see the notes after them."], "reaction_energy_eV": {"r²SCAN+rVV10": -0.21, "rev-vdW-DF2": -0.24, "optB88-vdW": -0.14, "spread": "0.10 eV (48%)"}, "vibrations": "calculated and estimated", "notes_on_the_results": {"doubts": ["By r²SCAN+rVV10 at 400 °C its product mostly falls back, so its rate of crossing is an upper limit on its decomposing by this path.", "In C₄H₉S* → C₄H₉* + S* nothing was followed to the gas. Its products were reached by no joined path, and may still lie far above their lowest places. So the molecule may decompose nearly as fast as it crosses that top.", "Its reaction energy is that of a lower form of the product, to which no way was calculated.", "The layer is crowded, in that its weakest molecule gains 0.7 eV less than a lone one in r²SCAN+rVV10. Any one molecule's loss can relieve that, so a fast loss may only thin the layer."]}}, "loss_by_H₂": {"equation": "C₄H₉S* + H₂ → BuSH + H*", "doubts": ["Some of these results are doubtful; see the notes after them."], "reaction_energy_with_the_by_product_in_the_gas_eV": {"r²SCAN+rVV10": 1.88, "rev-vdW-DF2": 1.78, "optB88-vdW": 2.0, "spread": "0.22 eV (12%)"}, "vibrations": "calculated", "log10_rate_per_molecule_per_second": {"r²SCAN+rVV10": [-10.2, -4.6, -2.1], "rev-vdW-DF2": [-7.8, -3.8, -1.6], "optB88-vdW": [-9.7, -5.4, -2.9], "spread": [2.4, 1.6, 1.3]}, "notes_on_the_results": {"doubts": ["Its saddle is that of one stage of the reaction, and wasn't joined to the reactants and the product, so a higher one may lie on the way.", "The saddle relaxes back to a split H₂, whose energy is known only in r²SCAN+rVV10. The other methods' rates shift that by their median difference in 35 like losses on this face.", "This is of H₂'s binding. No bound state of the whole molecule was found.", "The layer is crowded, in that its weakest molecule gains 0.7 eV less than a lone one in r²SCAN+rVV10. Any one molecule's loss can relieve that, so a fast loss may only thin the layer."]}}}, "SiO₂": {"form": "a layer of C₄H₉S from BuSH, held by S–Si bonds, in place of some of the face's OH (BuSH + OH* → C₄H₉S* + H₂O)", "molecules_in_the_cell": 5, "molecules_per_nm2": 3.4, "height_Å": 3.5, "bonds_to_the_face": {"S–Si": {"for_each_molecule": 1.0, "mean_Å": 2.11}}, "share_of_the_face_hidden_from_above": 0.94, "widest_opening_from_above_Å": 1.6, "widest_opening_with_one_missing_Å": 2.4, "face's_protons_left_in_the_cell": {"O–H": 1}, "energy_of_adding_the_first_eV": {"r²SCAN+rVV10": 0.24, "rev-vdW-DF2": 0.19, "optB88-vdW": 0.06, "HSE06-D3(BJ)": 0.06, "ωB97M-V": 0.2, "spread": "0.18 eV (75%)"}, "notes_on_the_results": {"doubts": ["By r²SCAN+rVV10 this form wouldn't be taken up in 100 s at 100 Pa and then stay for a second, between 100 and 300 °C, so the layer may not form.", "At 200 °C, with the inhibitor at 100 Pa and what it gives off at 0.1 Pa, this layer's free energy is about 1.7 eV a cell above that of the clean face, by r²SCAN+rVV10 and a lone molecule's thermal terms. So it would fill only with more of the inhibitor, or less of that gas."]}}}, "precursor_on_a_full_layer": {"Mo(110)": {"note": "These take the layer as given, though r²SCAN+rVV10 doesn't show it to stay at 250 or 400 or 550 °C.", "cell": "1.54 nm², with 214 atoms in the slab and its layer, 2×2 k-points and a cutoff of 540 eV", "doubts": ["Some of these results are doubtful; see the notes after them."], "whole_molecule": {"held_by": "the charge that it has traded with the surface, with no bond or hydrogen bond, going by distances", "shortest_distances_Å": {"its Mo to an inhibitor's H": 3.07}, "height_of_its_Mo_above_the_undisturbed_layer's_highest_heavy_atom_Å": 2.9, "bader_charge_of_the_bound_molecule_e": -0.45, "binding_energy_eV": {"r²SCAN+rVV10": -0.83, "rev-vdW-DF2": -0.68, "optB88-vdW": -0.82, "spread": "0.15 eV (18%)"}, "vibrations": "estimated", "desorption": {"log10_prefactor_per_second_at_400_C": 17.0, "log10_rate_constant_per_second": {"r²SCAN+rVV10": [10.3, 11.8, 12.7], "rev-vdW-DF2": [11.8, 13.0, "at once"], "optB88-vdW": [10.4, 11.9, 12.8], "spread": [1.5, 1.2, null]}}}, "notes_on_the_results": {"doubts": ["The whole precursor also has a lower state between the inhibitors. In r²SCAN+rVV10 it lies at -1.76 eV from the gas, and a held structure on that way in at +1.44. The rates don't wait in it, and so may be too high where it's cool.", "The bound precursor is partly or wholly an ion, with no bond to the face or the layer. Such ions repel, so this binding holds only for about one to a cell, and doesn't show that they would fill the sites. No hybrid checked that transfer of charge, which semilocal functionals tend to overstate."]}}, "SiO₂": "It wasn't calculated, since this layer isn't shown to stay at any of these temperatures, by any of the methods."}, "precursor_on_a_layer_with_one_molecule_missing": {"SiO₂": "It wasn't calculated, since this layer isn't shown to stay at any of these temperatures, by any of the methods."}, "comparison": {"about": "These are calculated steps on ideal slabs, and no forecast of whether or where a film grows, even where the methods agree. A rule that we built on such steps called 22 of 50 published cases of selective deposition rightly (44%), where always saying “no selectivity” gets 25. What follows comes from the same states as the rates above. The precursor's uptake is how often an empty site gains it for at least a second. Where the bound molecule stays that long, every collision is assumed to count, less any that a calculated saddle before that state turns back. Otherwise it's the collisions times the chance of its likeliest reaction that leaves its central atom there. It has a range where a product can fall back or carry that atom off, or where the whole molecule, if it ignored its neighbours, would fill most sites but leaves within a second, as the further step that uses that state up takes a second or no time. Where r²SCAN+rVV10 has a by-product leave within that second, its calculated exit is the further step, and gives no range. By our own criterion the inhibitor stays where a lone molecule takes the layer's form within 100 s at 100 Pa, and then can't return to the gas within a second. A form that loses an H to a metal, or an acidic one to a bare metallic nitride's N or a metal's adsorbed O (whose hop to the metal is assumed), stays instead unless it's over 0.2 eV uphill in free energy, with that H adsorbed or gone as H₂ at 0.1 Pa, and always where we lack the H's energy. The layer is then taken to be complete, unless heat removes one of its molecules, or takes one over the top of a scission on a metal (other than a β hydrogen's), within a second, which may only thin it, and the precursor then has no rate. Nor has it where a form that wouldn't last crosses such a top, or loses one of two fragments other than H, sooner than it returns to the gas. Otherwise, where no form stays the surface is taken to be clean, though a few molecules may still break there, and where only another form does, whose layer wasn't calculated, the precursor has no rate. A layer is full by our own cut-off on what a further molecule gains, and a missing molecule's site is as it was before the inhibitor came. Further bonds, cross-links and reactions of a molecule's leftover ligands are left out, and only a few sorts of loss were searched. A form that has given off a by-product is assumed not to return, though on a hydroxylated oxide it might, by taking a neighbouring OH's proton.", "the_inhibitor's_fate": {"Mo(110)": {"r²SCAN+rVV10": ["thins or decomposes", "thins or decomposes", "thins or decomposes"], "rev-vdW-DF2": ["thins or decomposes", "thins or decomposes", "thins or decomposes"], "optB88-vdW": ["thins or decomposes", "thins or decomposes", "thins or decomposes"]}, "SiO₂": {"r²SCAN+rVV10": ["reacts too slowly to stay", "reacts too slowly to stay", "reacts too slowly to stay"], "rev-vdW-DF2": ["reacts too slowly to stay", "reacts too slowly to stay", "reacts too slowly to stay"], "optB88-vdW": ["reacts too slowly to stay", "reacts too slowly to stay", "reacts too slowly to stay"], "HSE06-D3(BJ)": ["reacts too slowly to stay", "reacts too slowly to stay", "reacts too slowly to stay"], "ωB97M-V": ["reacts too slowly to stay", "reacts too slowly to stay", "reacts too slowly to stay"]}}, "log10_of_the_precursor's_uptake_on_Mo(110)_over_that_on_SiO₂": {"without the inhibitor": {"r²SCAN+rVV10": ["2.2 to 4.6", "2.8 to 4.7", "3.2 to 4.7"], "rev-vdW-DF2": ["3.4 to 6.5", "3.8 to 6.2", "4.0 to 6.0"], "optB88-vdW": ["2.3 to 5.2", "2.9 to 5.1", "3.2 to 5.1"], "spread": [1.9, 1.5, 1.3]}}, "at_400_C": {"without the inhibitor": "By r²SCAN+rVV10, on Mo(110) the precursor binds by 5.7 eV and stays, and is assumed to be taken up at every collision, which is an upper limit, as any barrier on its way in is left out. On Mo(110) its bound state already has a bond far longer than in the gas, and so is partly reacted. On SiO₂ the precursor is taken up by reacting (O–H* + MoO₂Br₂ → O–MoO₂Br* + HBr), at about 10^-1 s⁻¹, or at about 10^1 s⁻¹ if the product of another path (O–H* + MoO₂Br₂ → O–MoOBr₂(OH)*), which can fall back, is used up at once. Its calculated uptake is at least tenfold faster on Mo(110) by all 3 methods."}}, "run_times": {"about": "Measured hours of all the calculations that this pair draws on, most of which other records share. A card is a GPU.", "programs": ["dft", "dft", "PET-MAD-S 1.6.0", "dft-python", "simple-dftd3 1.7"], "r²SCAN+rVV10": {"core_hours": 2011.92, "card_hours": 0.01}, "rev-vdW-DF2": {"core_hours": 257.84}, "optB88-vdW": {"core_hours": 252.06}, "HSE06-D3(BJ)": {"core_hours": 0.3, "card_hours": 0.13}, "ωB97M-V": {"core_hours": 0.82, "card_hours": 0.23}, "searches, and other runs": {"core_hours": 746.39, "card_hours": 0.24}}}